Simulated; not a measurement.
{"material": "K₀.₅Na₀.₅TaO₃/LaScO₃ on Sr₀.₅Pb₀.₅Hf₀.₅Ti₀.₅O₃(001)", "family": "junctions of perovskite oxides", "design": {"substrate": "Sr0.5Pb0.5Hf0.5Ti0.5O3", "face": "001", "first": "K0.5Na0.5TaO3", "second": "LaScO3"}, "junction": "K₀.₅Na₀.₅TaO₃/LaScO₃ on Sr₀.₅Pb₀.₅Hf₀.₅Ti₀.₅O₃(001)", "structure": "perovskite", "substrate": "Sr₀.₅Pb₀.₅Hf₀.₅Ti₀.₅O₃", "face": "(001)", "method": {"program": "dft", "version": "0.2.0 for most permittivities and relaxations of superlattices", "settings": "PAW at 520 eV. Each layer is relaxed in r²SCAN as a strained bulk crystal. Its band edges are those of a dielectric-dependent hybrid, which is PBE0 with its share of exact exchange set once to the inverse of the layer's electronic permittivity in r²SCAN. r²SCAN adds the shifts from a finer k-mesh and from spin–orbit coupling. The potentials at the atoms of an r²SCAN superlattice line up the two layers, whose middles are held while the interfaces relax, and the barriers are the mean of its two interfaces'."}, "check_against_measurements": {"summary": "The barrier for holes was compared with five measured junctions (Schafranek et al., 2011; Treske et al., 2015; Baniecki et al., 2017; Kim et al., 2019; Hoffmann et al., 2026), which are too few for a verdict. Two of the five are photoemission values that their authors think 0.3 and 0.4 eV too small, and two more junctions were left out since laboratories disagree. Its mean error was 0.58 eV in a value, more than the measured values' mean size of 0.34 eV, and 0.43 eV in a change between two junctions, which beats predicting no change (0.73 eV) only through one of the five. Two barriers calculated as 1.1 eV were measured as 0.16 and 0.30 eV, and one calculated as −0.54 eV as 0.15 eV. HSE06, which hadn't been chosen beforehand, did better on the same five, with 0.37 eV in a value and 0.16 eV in a change. The barrier for electrons did worse than predicting no change, with a mean error of 1.2 eV on six junctions, whose values were derived from valence offsets and gaps, or from tunnelling fits that their authors call underestimates (Kim et al., 2017 and 2019; Cho et al., 2021). Alloys and the gaps are unchecked.", "properties": {"barrier for holes": {"bar": "missed, with too few cases, an error in a change of 0.43 eV, against a bar of 0.35 and 0.73 for predicting no change, and an error in a value of 0.58 eV, against a bar of 0.17", "least_change_taken_as_resolved": "0.75 eV"}}, "failed": {"barrier for electrons": "an error in a change of 0.83 eV, against a bar of 0.13 and 0.27 for predicting no change"}}, "warnings": "An alloy is one small ordered cell, the interfaces are undoped, and the atoms don't vibrate. Whether a layer could be grown, or would relax its strain, separate or take another structure, is untested. Each bulk layer keeps a centre of inversion, so a ferroelectric is calculated unpolarised. The superlattice's free planes can polarise. In five junctions with a titanate, barring their moves in the plane changed the r²SCAN line-up by up to 0.05 eV. Relaxed in the DFT code's r²SCAN, eleven alloys' lattice constants lay from 0.1% below to 0.8% above the interpolated ones, so an alloy's strains can be out by that much. Two B cations in equal amounts are in rock-salt order, whose gap may be far from a random alloy's. The layers share an AO plane at one interface and a BO₂ plane at the other, and the barriers are the mean of the two. Those planes leave no charge even where the cations' valences differ, so any electron gas is left out.", "definitions": "The barrier for electrons is the second layer's conduction edge less the first's, and that for holes is the first's valence edge less the second's. Of the four methods, the last is the result, and the only one that the check against measurements speaks of. The substrate only sets the lattice in the plane. Strain is positive under tension, against a lattice that in an alloy is interpolated linearly between calculated ones.", "barriers_from_the_first_layer_into_the_second_eV": {"r²SCAN": {"electrons": 1.938, "holes": -0.104}, "HSE06": {"electrons": 2.305, "holes": -0.085}, "dielectric-dependent hybrid": {"electrons": 2.274, "holes": -0.047}, "that hybrid with spin–orbit coupling": {"electrons": 2.425, "holes": -0.058}}, "calculated_alignment": "between straddling and staggered, as one barrier is under 0.1 eV", "layers": [{"material": "K₀.₅Na₀.₅TaO₃", "is_an_ordered_model_of_an_alloy": true, "strains_along_the_cell_vectors_in_the_plane_percent": [1.85, 1.85], "principal_strains_in_the_plane_percent": [1.85, 1.85], "strain_along_the_growth_percent": 0.41, "mean_bonds_A": {"Ta–O": 1.995}, "mean_B_O_B_angles_degrees": {"in the plane": 179.0, "across the plane": 179.8}, "electronic_permittivity_r2scan": 4.82, "share_of_exact_exchange": 0.208, "orbitals_of_the_edges_r2scan": {"valence": {"O 2p": 1.0}, "conduction": {"Ta 5d": 0.999}}, "gap_eV": {"r²SCAN": 2.634, "HSE06": 3.584, "dielectric-dependent hybrid": 3.963, "that hybrid with spin–orbit coupling": 3.822}, "structure_before_relaxing_A": {"symbols": ["O", "O", "O", "O", "O", "O", "O", "O", "O", "O", "O", "O", "Ta", "Ta", "Ta", "Ta", "K", "Na", "K", "Na"], "cell": [[5.67, 0.0, 0.0], [0.0, 5.67, 0.0], [0.0, 0.0, 7.786874]], "positions": [[1.27575, 1.55925, -0.19467], [4.11075, 1.27575, 0.19467], [1.55925, 4.39425, -0.19467], [4.39425, 4.11075, 0.19467], [0.283503, 0.0, 1.946719], [2.551497, 2.835, 1.946719], [1.27575, 1.55925, 4.088107], [4.11075, 1.27575, 3.698767], [1.55925, 4.39425, 4.088107], [4.39425, 4.11075, 3.698767], [-0.283503, 0.0, 5.840156], [3.118503, 2.835, 5.840156], [0.0, 0.0, 0.0], [2.835, 2.835, 0.0], [0.0, 0.0, 3.893437], [2.835, 2.835, 3.893437], [2.835, 0.0, 1.946719], [0.0, 2.835, 1.946719], [2.835, 0.0, 5.840156], [0.0, 2.835, 5.840156]]}, "structure_after_relaxing_A": {"symbols": ["O", "O", "O", "O", "O", "O", "O", "O", "O", "O", "O", "O", "Ta", "Ta", "Ta", "Ta", "K", "Na", "K", "Na"], "cell": [[5.67, 0.0, 0.0], [0.0, 5.67, 0.0], [0.0, 0.0, 7.905552]], "positions": [[1.405387, 1.429593, 7.902653], [4.264501, 1.429532, 0.002136], [1.405499, 4.240468, 7.903416], [4.264613, 4.240407, 0.0029], [0.003188, 0.00046, 1.976388], [2.830557, 2.834559, 1.976388], [1.405387, 1.429593, 3.955676], [4.264501, 1.429532, 3.95064], [1.405499, 4.240468, 3.954912], [4.264613, 4.240407, 3.949876], [5.666812, -0.00046, 5.929164], [2.839443, 2.835441, 5.929164], [0.0, -0.0, 0.0], [2.835, 2.835, 0.0], [0.0, -0.0, 3.952776], [2.835, 2.835, 3.952776], [2.83502, 5e-05, 1.976388], [0.001188, 2.835683, 1.976388], [2.83498, -5e-05, 5.929164], [-0.001188, 2.834317, 5.929164]]}}, {"material": "LaScO₃", "is_an_ordered_model_of_an_alloy": false, "strains_along_the_cell_vectors_in_the_plane_percent": [-1.1, -1.1], "principal_strains_in_the_plane_percent": [-1.1, -1.1], "strain_along_the_growth_percent": 0.82, "mean_bonds_A": {"Sc–O": 2.094}, "mean_B_O_B_angles_degrees": {"in the plane": 148.9, "across the plane": 149.0}, "electronic_permittivity_r2scan": 4.64, "share_of_exact_exchange": 0.215, "orbitals_of_the_edges_r2scan": {"valence": {"O 2p": 0.959, "La 5p": 0.011, "La 5d": 0.019, "La 4f": 0.006}, "conduction": {"O 2p": 0.024, "Sc 3d": 0.631, "La 5d": 0.105, "La 4f": 0.24}}, "gap_eV": {"r²SCAN": 4.467, "HSE06": 5.804, "dielectric-dependent hybrid": 6.19, "that hybrid with spin–orbit coupling": 6.189}, "structure_before_relaxing_A": {"symbols": ["O", "O", "O", "O", "O", "O", "O", "O", "O", "O", "O", "O", "Sc", "Sc", "Sc", "Sc", "La", "La", "La", "La"], "cell": [[5.67, 0.0, 0.0], [0.0, 5.67, 0.0], [0.0, 0.0, 8.160927]], "positions": [[1.27575, 1.55925, -0.20404], [4.11075, 1.27575, 0.20404], [1.55925, 4.39425, -0.20404], [4.39425, 4.11075, 0.20404], [0.283476, 0.0, 2.040232], [2.551524, 2.835, 2.040232], [1.27575, 1.55925, 4.284504], [4.11075, 1.27575, 3.876423], [1.55925, 4.39425, 4.284504], [4.39425, 4.11075, 3.876423], [-0.283476, 0.0, 6.120695], [3.118476, 2.835, 6.120695], [0.0, 0.0, 0.0], [2.835, 2.835, 0.0], [0.0, 0.0, 4.080464], [2.835, 2.835, 4.080464], [2.835, 0.0, 2.040232], [0.0, 2.835, 2.040232], [2.835, 0.0, 6.120695], [0.0, 2.835, 6.120695]]}, "structure_after_relaxing_A": {"symbols": ["O", "O", "O", "O", "O", "O", "O", "O", "O", "O", "O", "O", "Sc", "Sc", "Sc", "Sc", "La", "La", "La", "La"], "cell": [[5.67, 0.0, 0.0], [0.0, 5.67, 0.0], [0.0, 0.0, 8.173239]], "positions": [[1.16349, 1.676152, 7.748123], [3.99849, 1.158848, 0.425115], [1.67151, 4.511152, 7.748123], [4.50651, 3.993848, 0.425115], [0.543573, 0.158824, 2.04331], [2.291427, 2.993824, 2.04331], [1.16349, 1.676152, 4.511735], [3.99849, 1.158848, 3.661504], [1.67151, 4.511152, 4.511735], [4.50651, 3.993848, 3.661504], [5.126427, -0.158824, 6.129929], [3.378573, 2.676176, 6.129929], [-0.0, -0.0, -0.0], [2.835, 2.835, -0.0], [0.0, -0.0, 4.086619], [2.835, 2.835, 4.086619], [2.893216, -0.2204, 2.04331], [-0.058216, 2.6146, 2.04331], [2.776784, 0.2204, 6.129929], [0.058216, 3.0554, 6.129929]]}}], "superlattice": {"thicknesses_A": {"K₀.₅Na₀.₅TaO₃": 21.7, "LaScO₃": 26.6}, "atoms_held": [1, 3, 6, 8, 11, 14, 17, 20, 23, 26, 29, 31, 34, 36, 39, 42, 45, 48, 51, 53, 56, 59, 63, 66, 70, 73, 76, 79, 82, 85, 89, 92, 95, 98, 102, 105, 108, 111, 115, 118], "structure_before_relaxing_A": {"symbols": ["O", "O", "O", "O", "O", "O", "O", "O", "O", "O", "O", "O", "O", "O", "O", "O", "O", "O", "O", "O", "O", "O", "O", "O", "O", "O", "O", "O", "O", "O", "O", "O", "O", "Ta", "Ta", "Ta", "Ta", "Ta", "Ta", "Ta", "Ta", "Ta", "Ta", "Ta", "K", "K", "K", "Na", "Na", "Na", "K", "K", "Na", "Na", "Na", "O", "O", "O", "O", "O", "O", "O", "O", "O", "O", "O", "O", "O", "O", "O", "O", "O", "O", "O", "O", "O", "O", "O", "O", "O", "O", "O", "O", "O", "O", "O", "O", "O", "O", "O", "O", "O", "O", "O", "Sc", "Sc", "Sc", "Sc", "Sc", "Sc", "Sc", "Sc", "Sc", "Sc", "Sc", "Sc", "Sc", "La", "La", "La", "La", "La", "La", "La", "La", "La", "La", "La", "La", "La"], "cell": [[5.67, 0.0, 0.0], [0.0, 5.67, 0.0], [0.0, 0.0, 48.303295]], "positions": [[1.405387, 1.429593, 48.300396], [1.405387, 1.429593, 7.902653], [1.405387, 1.429593, 15.808205], [4.264501, 1.429532, 7.907688], [4.264501, 1.429532, 15.81324], [1.405499, 4.240468, 48.301159], [1.405499, 4.240468, 7.903416], [1.405499, 4.240468, 15.808968], [4.264613, 4.240407, 7.908452], [4.264613, 4.240407, 15.814004], [0.003188, 0.00046, 1.976388], [0.003188, 0.00046, 9.88194], [0.003188, 0.00046, 17.787492], [2.830557, 2.834559, 1.976388], [2.830557, 2.834559, 9.88194], [2.830557, 2.834559, 17.787492], [1.405387, 1.429593, 3.955676], [1.405387, 1.429593, 11.861228], [1.405387, 1.429593, 19.76678], [4.264501, 1.429532, 3.95064], [4.264501, 1.429532, 11.856192], [4.264501, 1.429532, 19.761744], [1.405499, 4.240468, 3.954912], [1.405499, 4.240468, 11.860464], [1.405499, 4.240468, 19.766016], [4.264613, 4.240407, 3.949876], [4.264613, 4.240407, 11.855428], [4.264613, 4.240407, 19.76098], [5.666812, 5.66954, 5.929164], [5.666812, 5.66954, 13.834716], [2.839443, 2.835441, 5.929164], [2.839443, 2.835441, 13.834716], [2.839443, 2.835441, 21.740268], [0.0, 0.0, -0.0], [0.0, 0.0, 7.905552], [0.0, 0.0, 15.811104], [2.835, 2.835, 7.905552], [2.835, 2.835, 15.811104], [0.0, 0.0, 3.952776], [0.0, 0.0, 11.858328], [0.0, 0.0, 19.76388], [2.835, 2.835, 3.952776], [2.835, 2.835, 11.858328], [2.835, 2.835, 19.76388], [2.83502, 5e-05, 1.976388], [2.83502, 5e-05, 9.88194], [2.83502, 5e-05, 17.787492], [0.001188, 2.835683, 1.976388], [0.001188, 2.835683, 9.88194], [0.001188, 2.835683, 17.787492], [2.83498, 5.66995, 5.929164], [2.83498, 5.66995, 13.834716], [5.668812, 2.834317, 5.929164], [5.668812, 2.834317, 13.834716], [5.668812, 2.834317, 21.740268], [1.16349, 1.676152, 23.358462], [1.16349, 1.676152, 31.531701], [1.16349, 1.676152, 39.70494], [3.99849, 1.158848, 24.208693], [3.99849, 1.158848, 32.381932], [3.99849, 1.158848, 40.555171], [3.99849, 1.158848, 0.425115], [1.67151, 4.511152, 23.358462], [1.67151, 4.511152, 31.531701], [1.67151, 4.511152, 39.70494], [4.50651, 3.993848, 24.208693], [4.50651, 3.993848, 32.381932], [4.50651, 3.993848, 40.555171], [4.50651, 3.993848, 0.425115], [0.543573, 0.158824, 25.826888], [0.543573, 0.158824, 34.000127], [0.543573, 0.158824, 42.173366], [2.291427, 2.993824, 25.826888], [2.291427, 2.993824, 34.000127], [2.291427, 2.993824, 42.173366], [1.16349, 1.676152, 28.295313], [1.16349, 1.676152, 36.468552], [1.16349, 1.676152, 44.641791], [3.99849, 1.158848, 27.445082], [3.99849, 1.158848, 35.618321], [3.99849, 1.158848, 43.79156], [1.67151, 4.511152, 28.295313], [1.67151, 4.511152, 36.468552], [1.67151, 4.511152, 44.641791], [4.50651, 3.993848, 27.445082], [4.50651, 3.993848, 35.618321], [4.50651, 3.993848, 43.79156], [5.126427, 5.511176, 21.740268], [5.126427, 5.511176, 29.913507], [5.126427, 5.511176, 38.086746], [5.126427, 5.511176, 46.259985], [3.378573, 2.676176, 29.913507], [3.378573, 2.676176, 38.086746], [3.378573, 2.676176, 46.259985], [0.0, 0.0, 23.783578], [0.0, 0.0, 31.956817], [0.0, 0.0, 40.130056], [2.835, 2.835, 23.783578], [2.835, 2.835, 31.956817], [2.835, 2.835, 40.130056], [2.835, 2.835, 0.0], [0.0, 0.0, 27.870197], [0.0, 0.0, 36.043436], [0.0, 0.0, 44.216675], [2.835, 2.835, 27.870197], [2.835, 2.835, 36.043436], [2.835, 2.835, 44.216675], [2.893216, 5.4496, 25.826888], [2.893216, 5.4496, 34.000127], [2.893216, 5.4496, 42.173366], [5.611784, 2.6146, 25.826888], [5.611784, 2.6146, 34.000127], [5.611784, 2.6146, 42.173366], [2.776784, 0.2204, 21.740268], [2.776784, 0.2204, 29.913507], [2.776784, 0.2204, 38.086746], [2.776784, 0.2204, 46.259985], [0.058216, 3.0554, 29.913507], [0.058216, 3.0554, 38.086746], [0.058216, 3.0554, 46.259985]]}, "structure_after_relaxing_A": {"symbols": ["O", "O", "O", "O", "O", "O", "O", "O", "O", "O", "O", "O", "O", "O", "O", "O", "O", "O", "O", "O", "O", "O", "O", "O", "O", "O", "O", "O", "O", "O", "O", "O", "O", "Ta", "Ta", "Ta", "Ta", "Ta", "Ta", "Ta", "Ta", "Ta", "Ta", "Ta", "K", "K", "K", "Na", "Na", "Na", "K", "K", "Na", "Na", "Na", "O", "O", "O", "O", "O", "O", "O", "O", "O", "O", "O", "O", "O", "O", "O", "O", "O", "O", "O", "O", "O", "O", "O", "O", "O", "O", "O", "O", "O", "O", "O", "O", "O", "O", "O", "O", "O", "O", "O", "Sc", "Sc", "Sc", "Sc", "Sc", "Sc", "Sc", "Sc", "Sc", "Sc", "Sc", "Sc", "Sc", "La", "La", "La", "La", "La", "La", "La", "La", "La", "La", "La", "La", "La"], "cell": [[5.67, 0.0, 0.0], [0.0, 5.67, 0.0], [0.0, 0.0, 48.303295]], "positions": [[1.263917, 1.473138, 47.855147], [1.405387, 1.429593, 7.902653], [1.391403, 1.423418, 15.749099], [4.264501, 1.429532, 7.907688], [4.254365, 1.429356, 15.856361], [1.557185, 4.43693, 47.857192], [1.405499, 4.240468, 7.903416], [1.38262, 4.228757, 15.770388], [4.264613, 4.240407, 7.908452], [4.245126, 4.232681, 15.872768], [0.173198, 0.07877, 1.949506], [0.003188, 0.00046, 9.88194], [0.131437, -0.003074, 17.787302], [2.580971, 2.823375, 2.038282], [2.830557, 2.834559, 9.88194], [2.636856, 2.796591, 17.786348], [1.375025, 1.439905, 4.060957], [1.405387, 1.429593, 11.861228], [1.387445, 1.432169, 20.009212], [4.249874, 1.4309, 3.890358], [4.264501, 1.429532, 11.856192], [4.176772, 1.285958, 19.649125], [1.383988, 4.267903, 4.018892], [1.405499, 4.240468, 11.860464], [1.592242, 4.358084, 19.978842], [4.263435, 4.247839, 3.865233], [4.264613, 4.240407, 11.855428], [4.402968, 4.112013, 19.506469], [5.61638, 5.66471, 5.934189], [5.666812, 5.66954, 13.834716], [2.840314, 2.850161, 5.937817], [2.839443, 2.835441, 13.834716], [3.231217, 2.786418, 21.659076], [-0.028649, -0.007785, 0.028656], [0.0, 0.0, 7.905552], [0.040616, 0.05096, 15.810555], [2.835, 2.835, 7.905552], [2.854347, 2.875245, 15.815153], [0.088207, 0.014774, 3.983865], [0.0, 0.0, 11.858328], [-0.004488, 0.079395, 19.780423], [2.910888, 2.839729, 3.919723], [2.835, 2.835, 11.858328], [2.920694, 2.944319, 19.76903], [2.867647, -0.017159, 1.990924], [2.83502, 5e-05, 9.88194], [2.842532, 0.024647, 17.750234], [0.093194, 2.853056, 2.161995], [0.001188, 2.835683, 9.88194], [0.06738, 2.964509, 17.647155], [2.863563, 5.673437, 5.936058], [2.83498, 5.66995, 13.834716], [5.785165, 2.84688, 5.967682], [5.668812, 2.834317, 13.834716], [5.702162, 3.017768, 21.880866], [1.23948, 1.625543, 23.34811], [1.16349, 1.676152, 31.531701], [1.163204, 1.673803, 39.706271], [4.000318, 1.145774, 24.061641], [3.99849, 1.158848, 32.381932], [4.00036, 1.154885, 40.561672], [4.13941, 1.168251, -0.01153], [1.781753, 4.596669, 23.482958], [1.67151, 4.511152, 31.531701], [1.673757, 4.5095, 39.709823], [4.490594, 4.031521, 24.238918], [4.50651, 3.993848, 32.381932], [4.50896, 3.989812, 40.560815], [4.584129, 4.025477, 0.146012], [0.529936, 0.172931, 25.814644], [0.543573, 0.158824, 34.000127], [0.538847, 0.154819, 42.1692], [2.301194, 2.972223, 25.816143], [2.291427, 2.993824, 34.000127], [2.298243, 2.979592, 42.165316], [1.179476, 1.671363, 28.30222], [1.16349, 1.676152, 36.468552], [1.149588, 1.670884, 44.630092], [4.012922, 1.171641, 27.421977], [3.99849, 1.158848, 35.618321], [3.981726, 1.118299, 43.844274], [1.676516, 4.512051, 28.280385], [1.67151, 4.511152, 36.468552], [1.704217, 4.526468, 44.580969], [4.514528, 3.997339, 27.430299], [4.50651, 3.993848, 35.618321], [4.530319, 3.961652, 43.814461], [5.295617, 5.495205, 21.657888], [5.127743, 5.512635, 29.908131], [5.126427, 5.511176, 38.086746], [5.233774, 5.500553, 46.267061], [3.38357, 2.677688, 29.910485], [3.378573, 2.676176, 38.086746], [3.308233, 2.736699, 46.232315], [0.051369, -0.014589, 23.782365], [0.0, 0.0, 31.956817], [-0.001073, -0.002789, 40.123865], [2.809294, 2.852346, 23.784358], [2.835, 2.835, 31.956817], [2.837947, 2.830783, 40.125898], [2.878446, 2.857595, 0.015716], [0.00399, 0.007449, 27.857927], [0.0, 0.0, 36.043436], [0.022736, -0.025861, 44.197303], [2.844167, 2.837404, 27.860577], [2.835, 2.835, 36.043436], [2.822869, 2.825087, 44.210557], [2.907039, 5.456712, 25.794417], [2.893216, 5.4496, 34.000127], [2.893371, 5.438257, 42.176771], [5.613947, 2.63065, 25.787752], [5.611784, 2.6146, 34.000127], [5.617659, 2.606072, 42.171862], [2.808313, 0.239446, 21.912537], [2.775109, 0.221146, 29.90398], [2.776784, 0.2204, 38.086746], [2.804376, 0.192522, 46.226187], [0.062818, 3.056515, 29.901292], [0.058216, 3.0554, 38.086746], [0.014848, 2.983672, 46.283878]]}}, "run_times": ["r²SCAN relaxation of a strained layer in the DFT code, 4 runs (20 atoms): 41 to 103 s each on 16 vCPUs (AMD EPYC, Intel Xeon).", "r²SCAN bands and permittivity of a strained layer in the DFT code, 2 runs (20 atoms): 130 to 171 s each on 16 vCPUs (Intel Xeon).", "r²SCAN, HSE06, dielectric-dependent hybrid and spin–orbit levels of a strained layer in the DFT code, 2 runs (20 atoms): 250 to 448 s each on 16 vCPUs (Intel Xeon).", "r²SCAN relaxation of the superlattice (120 atoms): 444 s on 16 vCPUs (Intel Xeon)."]}